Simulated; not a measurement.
{"formula": "CoIr2", "space_group": "Pnma", "property": "magnetic ground state among collinear orders", "method": {"name": "r²SCAN", "program": "dft", "known_error": "On metals of V to Ni other than oxides and halides in our tests, it told rightly whether a magnet has a net moment or is an antiferromagnet in 82 of 96, made strong magnets' net moments 14% too large on average, and gave moments to 13 of 22 that have no magnetic order. Its competing phases and elements may have used any of our builds. Put on one zero, their energies agreed within 0.13 meV per atom in nine of ten, but about one magnetic run in fifty ended in another state."}, "notes": ["The moments are spins alone, and a site's is that within a sphere whose radius is about 0.4 of its atom's shortest bond.", "A label such as Ir1 counts that element's sites, in the structure's order.", "The values with spin–orbit coupling rest on a further run, with no atom moved and the spins started along c. All the others leave it out.", "r²SCAN puts the magnetic metals Cr, Fe and Co too low in energy beside many of their compounds, so one that has been made can seem unstable, most of all where that element is among its competing phases.", "Plain r²SCAN's moments in the antiferromagnetic metals that we tested were about right where the measured ones are large, but 1 to 2 μB too high where those are about 2 μB or less. Plain r²SCAN also gives moments, small or large, to many metals that have no magnetic order."], "caution": "Some of these results are doubtful; see the notes after them.", "structure": {"cell": {"a": 5.308, "b": 3.771, "c": 7.939}, "sites": [["Co", "4c", 0.1257, 0.25, 0.0856], ["Ir", "4c", 0.1197, 0.25, 0.7507], ["Ir", "4c", 0.1341, 0.25, 0.4193]], "relaxed_in": "r²SCAN", "starting_structure": "a calculated one from the Alexandria database"}, "values": {"magnetic_order": "antiferromagnetic", "kind_of_order_is_decided_in_this_method": true, "net_moment_μB_per_formula_unit": 0.0, "site_moments_μB": {"Co": [1.93, -1.93, 1.89, -1.89], "Ir1": [0.34, -0.34, 0.03, -0.03], "Ir2": [0.13, -0.13, 0.0]}, "with_spin_orbit": {"sizes_of_spin_moments_μB": {"Co": 1.87, "Ir": {"from": 0.01, "to": 0.3}}}, "without_it_on_the_same_k_points": {"sizes_of_spin_moments_μB": {"Co": 1.91, "Ir": {"from": 0.01, "to": 0.33}}}, "list_of_orders": [{"order": "the ground state's order (spins opposed in none of the Co–Co pairs at 2.62 Å, 1/4 at 3.76 Å, half at 5.90 Å and none at 5.93 Å)", "energy_meV_per_magnetic_atom": -36}, {"order": "spins opposed in none of the Co–Co pairs at 2.62 Å, half at 3.76 Å, all at 5.90 Å and none at 5.93 Å", "energy_meV_per_magnetic_atom": -18.9}, {"order": "spins opposed in half of the Co–Co pairs at 2.62 Å, half at 3.76 Å, 1/3 at 5.90 Å and half at 5.93 Å", "energy_meV_per_magnetic_atom": -3.3}, {"order": "spins opposed in half of the Co–Co pairs at 2.62 Å, 3/4 at 3.76 Å, half at 5.90 Å and half at 5.93 Å", "energy_meV_per_magnetic_atom": -2.3}, {"order": "parallel spins", "energy_meV_per_magnetic_atom": 0}, {"order": "spins opposed in all of the Co–Co pairs at 2.62 Å, half at 3.76 Å, 1/3 at 5.90 Å and all at 5.93 Å", "energy_meV_per_magnetic_atom": 10.4}]}, "ground_state": {"method": "r²SCAN", "program": "dft", "energy_above_hull_meV_per_atom": 53}, "notes_on_the_results": {"notes": ["By their coarse meshes of k-points, the list's energies can be several meV off.", "Another structure of this formula, one from Alexandria in space group Immm, lies 6 meV per atom below the crystal.", "Spins are parallel out to 2.68 Å, and opposed in half of the Co–Co pairs at 3.72 Å and in none at 3.77 Å.", "This is the lowest state found from 13 collinear starts. The list's distances and energies, per Co, are from rougher runs with fewer k-points, on the structure relaxed from parallel spins. With the two compared states relaxed and with the full k-points, this state lies 43 meV per Co below parallel spins. The list leaves out further states, from −1.0 up.", "In its magnetic order, a distortion shifts atoms by up to 0.03 Å, which is averaged out in the structure that is given."]}}